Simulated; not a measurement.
{"title": "Selective deposition: a molecule's loss from a full layer of tBuCOOH [pivalic acid] on amorphous Al₂O₃ with 7.2 OH per nm², by heat", "notation": "A star marks what is bound to the surface. Where an atom or a bond is called the face's, it may be the layer's.", "scope": "Only a few sorts of loss were searched, and “the by-product” is whatever leaves the layer. The molecule's going back as it came isn't among them. A step that takes a proton of the face's was tried only for a molecule with one nearby. No other isomer of what leaves was searched.", "series": [{"series": "Selective deposition: a molecule's loss from a layer of tBuCOOH [pivalic acid] on each surface, by heat", "what_changes": "the surface"}, {"series": "Selective deposition: a molecule's loss from a layer of each inhibitor on amorphous Al₂O₃ with 7.2 OH per nm², by heat", "what_changes": "the inhibitor"}], "method": {"slab": "The slab was cut from a glass that the learned potential PET-MAD-S 1.6 quenched from the melt, and that r²SCAN+rVV10 relaxed to zero stress. Its lower part is held, and carries three split water molecules. That potential placed the water, and annealed the slab, and r²SCAN+rVV10 then chose among several forms. It carries a layer of C₅H₉O₂ from tBuCOOH, held by O–Al bonds, in place of some of the face's OH (tBuCOOH + OH* → C₅H₉O₂* + H₂O), with 4 in the cell, or 3.6 per nm². Learned potentials proposed that packing, and it's full by our own criterion. For each sort of loss up to three molecules were tried, from the half that the potential finds better held (or the nearest pairs, for a disulfide), and the easiest is given. A weaker one may go sooner, and the last ones later. For this record DFT relaxed all but the 52 held atoms of the slab's 167 (Al₃₆C₂₀H₄₆O₆₅), in a periodic cell of 10.36 by 10.70 Å at 90° (1.11 nm²) that is 30 Å high.", "dft": "Plane-wave PAW DFT in our DFT code, with a cutoff of 540 eV (around which the plane waves fade out), the Γ point alone, Gaussian smearing of 0.01 eV and a dipole correction. Each gas is one molecule in a box, at the same cutoff. Structures were converged on r²SCAN+rVV10's own forces, to 0.03 eV/Å unless a doubt says otherwise, by our optimiser, in which a learned potential only chooses the next point. Each energy is then a single point with a search for lower electronic states, magnetic ones included. The values in HSE06-D3(BJ), optB88-vdW, rev-vdW-DF2 and ωB97M-V are such single points on r²SCAN+rVV10's structures, and not those methods' own minima or saddles. VASP 6.6.1 repeated r²SCAN+rVV10's single points, with its own PAW datasets and a cutoff of 600 eV.", "search_for_reactions": "The sorts of reaction were chosen by rule, from the molecule's groups and the face's sites. Each was searched with the potential PET-MAD (PET-MAD-S 1.6, learned from r²SCAN without spin), with D3(BJ) added, from many conformers at a few sites of each kind, by climbing from half-made bonds and by driving them. DFT followed the likeliest paths of the likeliest sorts, going by their tops and by how firmly their products are held. A product is its own path's, and a lower one may lie at another site. A saddle has a negative curvature in DFT, and was followed down on both sides. No barrier was searched for between the layer and a path's own start. A lower path, or another reaction altogether, may exist.", "warnings": "The optimiser's points go through the program's interface for dynamics, which can warn of a trajectory's energy whenever the search jumps to an unrelated structure. A real change of electronic state at a given structure shows against its single point, and is then listed as a doubt.", "states": "All of these are r²SCAN+rVV10's, unless a key names another method. An atom's number is its place in the cell, and a bonded neighbour is any atom within about 1.3 times the sum of the covalent radii, which at a saddle can be a mere contact. Energies count from the surface before the step, with any arriving gas far away. An imaginary wavenumber is from DFT's curvature along a direction that the optimiser's model gave, so its size is a lower limit. A slab's gap and edges are those of the whole thin slab at its k-points, surface states and underside included, so they aren't the material's own. Where a molecule has no bound empty level, its LUMO is a state of its box. The dipole is the whole cell's, and is positive where its positive end is on top. Lists of vibrations hold the other atoms still, and so can give a smaller imaginary one. Positions are those of the molecule and the atoms that hold it, with the vacuum along +z."}, "known_errors": ["This method's transition states missed our check against measurements: r²SCAN+rVV10 put 18 of 19, mostly of small molecules on silicon and metals, lower against the gas than experiments do, and was off by 0.38 eV on average (76% of their mean size, or 3.7 decades in a rate at 250 °C), and rev-vdW-DF2 by 0.30 eV (59%). A second check judged r²SCAN+rVV10's mean errors by pass marks that we fixed beforehand. Its measurements are mostly of small molecules, and its desorptions mostly of weakly bound ones, near 200 K. The 55 free-energy barriers to desorption from metals were 22% off, mostly too high, which passes, but is no better than guessing one value for all (rev-vdW-DF2 was 30% off, mostly too low, and misses). Without Au and Ag r²SCAN+rVV10's error is 32%, which would miss. The 31 on bare oxides and graphite were 18% off, which passes (rev-vdW-DF2 was 29% off, and misses). The 20 prefactors of desorption were 1.5 decades off, mostly too high, which only just passes, but is no better than guessing one value for all. The 16 free-energy barriers to a first reaction on metals were 26% off, mostly too low, which misses (rev-vdW-DF2 was 26% off, mostly too low, and misses). The 14 free-energy barriers to a layer's decomposition on metals were 51% off, mostly too high, which misses, and is no better than guessing one value for all (rev-vdW-DF2 was 50% off, and misses). The worst was four times too high, in a perfect layer that left its fragments no free site, and 3 more layers gave no value. The 10 chances that a precursor reacts at a collision were 4.2 decades off, too high in 8, which misses, and is no better than guessing one value for all (rev-vdW-DF2 was 4.0 decades off, too high in 8, and misses). About half of those references are our estimates from the dose that saturates a face, whereas the calculation is for its best site. The 12 chances that H₂ or CH₄ reacts at a collision with a metal were 1.6 decades off, too high in 12, which passes (rev-vdW-DF2 was 1.0 decades off, too high in 10, and passes). The 43 full layers' densities were 27% off, which misses. On metals the outcome was right for 42 of 43 molecules that react on heating, and 18 of 27 that leave whole, which misses. Another 5 of its slowest cases hadn't ended. No rate was checked for a precursor of Mo, Ru or Hf, on a native oxide, or for any precursor on a layer.", "Outside the rates, energies are electronic ones, extrapolated to no smearing, with no zero-point, thermal or entropy terms and no spin–orbit coupling. They hold for this slab and coverage, and the slab's size wasn't varied for this case.", "The layer is one small, perfect patch, and its neighbours' rearranging adds noise to every energy. A molecule beside a gap, a step or an earlier loss may go much sooner. One that has made further bonds to the face or to its neighbours, which this layer leaves out, may go much later.", "These are calculated steps on ideal slabs, and no forecast of whether or where a film grows, even where the methods agree. A rule that we built on such steps called 22 of 50 published cases of selective deposition rightly (44%), where always saying “no selectivity” gets 25.", "The Al₂O₃ slab isn't in its lowest form. The values here count from the slab as it was prepared, unless they say otherwise."], "doubts": ["This is one patch of 1.1 nm² of one glass, whose sites differ from each other and from other patches'.", "Some of these results are doubtful; see the notes after them."], "reactions": [{"sort": "leaving with a proton of the face's", "equation": "C₅H₉O₂* + H* → tBuCOOH", "reacting_bonds": {"where_the_path's_search_began": "with the proton of an OH bonded to two Al, for the first molecule that was tried", "bonds_to_form": ["H103–O125"], "bonds_to_break": ["O84–H103"], "bonds_free_to_break_or_stay": ["O125–Al72"]}, "outcome": "One saddle was found on the path.", "values": [{"quantity": "energy of the highest saddle, from the surface before it", "eV": {"HSE06-D3(BJ)": 1.01, "optB88-vdW": 0.87, "rev-vdW-DF2": 0.87, "ωB97M-V": 1.03, "r²SCAN+rVV10 in VASP": 0.99}}, {"quantity": "reaction energy with all the products on the surface, from the surface before it", "eV": {"HSE06-D3(BJ)": 0.59, "optB88-vdW": 0.38, "rev-vdW-DF2": 0.42, "ωB97M-V": 0.51, "r²SCAN+rVV10 in VASP": 0.57}}, {"quantity": "reaction energy with the by-product in the gas, from the surface before it", "eV": {"HSE06-D3(BJ)": 1.65, "optB88-vdW": 1.7, "rev-vdW-DF2": 1.41, "ωB97M-V": 1.71, "r²SCAN+rVV10 in VASP": 1.7}}, {"quantity": "desorption energy of the by-product, which includes the surface's relaxation afterwards, with no barrier searched for", "eV": {"r²SCAN+rVV10": 1.12, "HSE06-D3(BJ)": 1.06, "optB88-vdW": 1.33, "rev-vdW-DF2": 0.99, "ωB97M-V": 1.2, "r²SCAN+rVV10 in VASP": 1.14}, "agreement": "The slab's 5 methods with dispersion agree on the sign, and span 0.34 eV, or 30% of r²SCAN+rVV10's value."}], "states": [{"state": "the path's start", "is": "a minimum", "energy_eV": 0.0, "lengths_Å": {"H103–O125": 2.27, "O84–H103": 1.02, "O125–Al72": 1.89}}, {"state": "the saddle", "is": "a saddle", "lengths_Å": {"H103–O125": 1.29, "O84–H103": 1.15, "O125–Al72": 2.38}, "angles_deg": {"O84–H103–O125": 148, "Al72–O125–H103": 60}, "imaginary_wavenumber_per_cm": 526, "bonded_neighbours_Å": {"Al72": "O84 1.80, O57 1.82, O81 1.82, O75 1.86, O125 2.38", "O84": "H103 1.15, Al72 1.80, Al82 1.82", "H103": "O84 1.15", "O125": "C124 1.32, Al72 2.38"}, "bader_charges_e": {"Al72": 2.59, "O84": -1.59, "H103": 0.63, "O125": -1.29}, "gap_eV": {"r²SCAN+rVV10": 4.01, "HSE06-D3(BJ)": 5.1}, "dipole_e_Å": 0.18, "other_bonds_since_the_reactants": "O73–Al82 parted"}, {"state": "the path's end", "is": "a minimum", "lengths_Å": {"H103–O125": 1.0, "O84–H103": 1.72, "O125–Al72": 3.07}, "bonded_neighbours_Å": {"Al72": "O84 1.73, O57 1.78, O81 1.84, O75 1.86", "O84": "Al72 1.73, Al82 1.77", "H103": "O125 1.00", "O125": "H103 1.00, C124 1.33"}, "bader_charges_e": {"Al72": 2.58, "O84": -1.67, "H103": 0.64, "O125": -1.23}, "gap_eV": {"r²SCAN+rVV10": 4.49, "HSE06-D3(BJ)": 5.52}, "dipole_e_Å": 0.27, "other_bonds_since_the_reactants": "O73–Al82 parted"}, {"state": "the surface after the step", "is": "a minimum", "bonded_neighbours_Å": {"Al72": "O84 1.70, O57 1.79, O81 1.84, O75 1.87", "O84": "Al72 1.70, Al82 1.74"}, "bader_charges_e": {"Al72": 2.58, "O84": -1.69}, "gap_eV": {"r²SCAN+rVV10": 4.36, "HSE06-D3(BJ)": 5.48}, "band_edges_from_the_vacuum_eV": {"r²SCAN+rVV10": {"highest_filled": -5.66, "lowest_empty": -1.29}, "HSE06-D3(BJ)": {"highest_filled": -6.43, "lowest_empty": -0.95}}, "dipole_e_Å": 0.35, "other_bonds_since_the_reactants": "O73–Al82 parted"}, {"state": "the leaving gas", "is": "a molecule of C₅H₁₀O₂", "lengths_Å": {"H103–O125": 0.97}, "bonded_neighbours_Å": {"H103": "O125 0.97", "O125": "H103 0.97, C124 1.36"}, "bader_charges_e": {"H103": 0.59, "O125": -1.15}, "homo_lumo_gap_eV": {"r²SCAN+rVV10": 5.91, "HSE06-D3(BJ)": 7.01}}], "vibrations_at_its_top": {"method": "r²SCAN+rVV10, harmonic, with imaginary wavenumbers written as negative", "moving_atoms": "C5H10AlO2", "zero_point_energy_less_the_reactants_eV": -0.13, "wavenumbers_per_cm": [3149, 3143, 3118, 3084, 3081, 3068, 3018, 3011, 3007, 1796, 1712, 1514, 1490, 1489, 1481, 1476, 1463, 1408, 1376, 1369, 1317, 1249, 1225, 1218, 1210, 1044, 1042, 960, 947, 944, 874, 784, 779, 612, 600, 557, 454, 434, 413, 395, 361, 318, 317, 306, 273, 243, 193, 159, 113, 107, 90, 81, 63, -444]}, "positions_Å": {"the saddle": "O57 2.77 8.54 12.99; Al72 2.85 8.32 14.79; O75 3.51 6.58 14.88; O81 1.11 8.11 15.29; Al82 5.17 10.76 14.28; O84 3.89 9.76 15.09; H103 3.94 9.38 16.18; C120 4.07 5.76 18.21; C121 4.36 7.13 18.86; C122 5.59 7.00 19.75; C123 3.17 7.61 19.70; C124 4.63 8.12 17.72; O125 3.56 8.52 17.05; O126 5.76 8.50 17.46; H127 4.95 5.41 17.66; H128 3.23 5.82 17.53; H129 3.85 5.03 18.99; H130 5.84 7.95 20.22; H131 5.41 6.26 20.53; H132 6.44 6.68 19.15; H133 2.30 7.81 19.09; H134 2.92 6.86 20.45; H135 3.44 8.53 20.23", "the surface after the step": "O57 2.77 8.54 12.91; Al72 2.86 8.35 14.68; O75 3.51 6.62 14.89; O81 1.14 8.12 15.29; Al82 4.99 10.70 14.36; O84 3.78 9.72 15.14"}}], "other_sorts_that_were_searched": [{"sort": "loss of its tail with a proton of the face's", "equation": "C₅H₉O₂* + H* → C₄H₁₀ + CO₂*", "outcome": "The potential ranked it behind those above, so DFT didn't follow it."}], "rates": {"about": "Rates are by transition-state theory, from each named method's energies on r²SCAN+rVV10's structures, with a value for each temperature. The spread is the range of the methods' logarithms. rev-vdW-DF2 and optB88-vdW are close kin, so their agreement shows little. Gases are ideal, with their translation, rigid rotation, symmetry number and spin. Calculated vibrations are r²SCAN+rVV10's harmonic ones, of the whole molecule and of the surface's light atoms that it engages. A small imaginary one counts as real, and any under 50 cm⁻¹ is raised to that. Every site is taken to cover 0.2 nm², to match the calculated one, to ignore its neighbours and to trap each molecule that strikes it while it's empty. Desorption follows from that by detailed balance. “At once” marks a constant over kT/h, about 10¹³ s⁻¹, where this theory fails and no spread is given. A reaction's rate is how fast an unreacted site is converted for good, if that were its only reaction. A layer's group that leaves as a molecule counts as lost only once it's in the gas. Tunnelling, other conformers and a weakly bound molecule's free gliding are left out, so the spread isn't the whole error. These are single steps on an ideal face, and not rates of growth.", "celsius": [150, 250, 350, 450], "reactions": [{"equation": "C₅H₉O₂* + H* → tBuCOOH", "vibrations": "calculated", "over_its_transition_state": {"log10_prefactor_per_second_at_250_C": 13.5, "arrhenius_activation_energy_eV_at_250_C": {"r²SCAN+rVV10": 0.89, "rev-vdW-DF2": 0.78, "optB88-vdW": 0.78, "HSE06-D3(BJ)": 0.92, "ωB97M-V": 0.93}, "log10_rate_constant_per_second": {"rev-vdW-DF2": [4.2, 7.2, 8.1], "optB88-vdW": [4.3, 7.2, 8.1], "HSE06-D3(BJ)": [2.5, 4.6, 7.1], "ωB97M-V": [2.4, 4.5, 5.9, 7.0]}}, "log10_reverse_rate_constant_per_second": {"r²SCAN+rVV10": [8.7, 9.4, 9.9, 10.3], "rev-vdW-DF2": [8.4, 9.2, 9.8, 10.2], "optB88-vdW": [7.9, 8.8, 9.4, 9.9], "HSE06-D3(BJ)": [8.7, 9.5, 10.0, 10.3], "ωB97M-V": [7.7, 8.6, 9.3, 9.7], "spread": [1.0, 0.9, 0.7, 0.6]}, "desorption_of_its_by_product": {"log10_prefactor_per_second_at_250_C": 18.2, "arrhenius_activation_energy_eV_at_250_C": {"r²SCAN+rVV10": 1.03, "rev-vdW-DF2": 0.9, "optB88-vdW": 1.24, "HSE06-D3(BJ)": 0.97, "ωB97M-V": 1.11}, "log10_rate_constant_per_second": {"r²SCAN+rVV10": [5.9, 8.3, 9.9, 11.0], "rev-vdW-DF2": [7.4, 9.5, 10.9, 11.9], "optB88-vdW": [3.4, 8.2, 9.5], "HSE06-D3(BJ)": [6.7, 8.9, 10.4, 11.4], "ωB97M-V": [4.9, 7.5, 9.2, 10.4]}}, "log10_rate_per_site_per_second": {"rev-vdW-DF2": [3.2, 5.8, 7.2, 8.1], "optB88-vdW": [3.5, 5.9, 7.6], "HSE06-D3(BJ)": [0.4, 3.9, 5.9, 7.1], "ωB97M-V": [-0.4, 3.3, 5.6, 6.9]}}]}, "notes_on_the_results": {"doubts": ["The layer is crowded, in that its weakest molecule gains 0.8 eV less than a lone one in r²SCAN+rVV10. Any one molecule's loss can relieve that, so a fast loss may only thin the layer."]}, "run_times": ["r²SCAN+rVV10 relaxation in our DFT code, with the learned potential PET-MAD choosing the steps, 2 runs (150 to 167 atoms): 49 to 78 s each on 16 vCPUs (AMD EPYC, Intel Xeon).", "r²SCAN+rVV10 single point in our DFT code, with a search for lower electronic states, 6 runs (150 to 167 atoms): 43 to 188 s each on 16 vCPUs (AMD EPYC, Intel Xeon).", "search for the step's paths with the learned potential PET-MAD and D3(BJ), 2 runs (167 atoms): 3,126 to 5,086 s each on 32 vCPUs (AMD EPYC, Intel Xeon).", "r²SCAN+rVV10 search for saddles and their ends in our DFT code, with the learned potential PET-MAD choosing the steps (167 atoms): 387 s on 16 vCPUs (AMD EPYC).", "r²SCAN+rVV10 relaxation of a molecule in our DFT code, with the learned potential PET-MAD choosing the steps (17 atoms): 150 s on 8 vCPUs (Intel Xeon).", "r²SCAN+rVV10 single point of a molecule in our DFT code, with a search for lower electronic states (17 atoms): 270 s on 8 vCPUs (Intel Xeon).", "rev-vdW-DF2 single point of a molecule in our DFT code, with a search for lower electronic states (17 atoms): 21 s on 8 vCPUs (AMD EPYC).", "optB88-vdW single point of a molecule in our DFT code, with a search for lower electronic states (17 atoms): 26 s on 8 vCPUs (AMD EPYC).", "HSE06-D3(BJ) single point of a molecule in our DFT code, with a search for lower electronic states (17 atoms): 31 s on 8 vCPUs (AMD EPYC).", "ωB97M-V single point of a molecule in our DFT code, with a search for lower electronic states (17 atoms): 83 s on 8 vCPUs (AMD EPYC).", "rev-vdW-DF2 single point in our DFT code, with a search for lower electronic states (167 atoms): 50 s on 16 vCPUs (Intel Xeon).", "optB88-vdW single point in our DFT code, with a search for lower electronic states (167 atoms): 35 s on 16 vCPUs (AMD EPYC).", "HSE06-D3(BJ) single point in our DFT code, with a search for lower electronic states (167 atoms): 587 s on 16 vCPUs (Intel Xeon).", "ωB97M-V single point in our DFT code, with a search for lower electronic states (167 atoms): 654 s on 16 vCPUs (AMD EPYC).", "rev-vdW-DF2 single points on 3 structures in our DFT code, with a search for lower electronic states (167 atoms): 104 s on 16 vCPUs (AMD EPYC).", "optB88-vdW single points on 3 structures in our DFT code, with a search for lower electronic states (167 atoms): 848 s on 16 vCPUs (Intel Xeon).", "HSE06-D3(BJ) single points on 3 structures in our DFT code, with a search for lower electronic states (167 atoms): 563 s on 16 vCPUs (AMD EPYC).", "ωB97M-V single points on 3 structures in our DFT code, with a search for lower electronic states (167 atoms): 2,223 s on 16 vCPUs (Intel Xeon).", "r²SCAN+rVV10 force constants by finite differences in our DFT code, 11 runs (150 to 167 atoms): 54 to 1,519 s each on 16 vCPUs (AMD EPYC, Intel Xeon).", "r²SCAN+rVV10 force constants by finite differences in our DFT code (17 atoms): 459 s on 8 vCPUs (AMD EPYC)."]}